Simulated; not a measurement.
{"formula": "La2ZnRhO6", "space_group": "P2_1/c", "property": "refractive index and optical absorption", "method": {"name": "r²SCAN by independent particles, moved to HSE06's gap, without excitons, local fields, phonons or spin–orbit coupling", "program": "dft", "known_error": "We have no test on magnets, and in our tests on 54 other crystals with direct gaps over 1.2 eV, it missed the refractive index measured below the gap by 3% on average."}, "notes": ["The onsets share the error of HSE06's gap. In our one test on a magnet of a 4d or 5d metal HSE06's gap was about 2 eV wider than the measured one, and in 44 magnetic insulators of 3d metals it missed by 0.7 eV on average.", "Coordinates of k are in the reciprocal axes of the conventional cell.", "The remaining notes are on the crystal's structure and ground state.", "r²SCAN can choose the wrong magnetic order, or give one to a crystal that really has none."], "caution": "Some of these results are doubtful; see the notes after them.", "structure": {"cell": {"a": 5.586, "b": 5.672, "c": 9.612, "beta": 125.11}, "sites": [["La", "4e", 0.2369, 0.0472, 0.7486], ["Zn", "2a", 0, 0, 0], ["Rh", "2d", 0.5, 0, 0.5], ["O", "4e", 0.1604, 0.2066, 0.4527], ["O", "4e", 0.2572, 0.7152, 0.4559], ["O", "4e", 0.3394, 0.0187, 0.2549]], "relaxed_in": "r²SCAN", "starting_structure": "a measured one from the Crystallography Open Database"}, "values": {"refractive_index_at_long_wavelengths": 2.64, "electronic_permittivity": 7.01, "refractive_index_at_589_nm": 1.24, "refractive_index_at_589_nm_by_polarisation": {"along b": 0.64, "at 61° from c": 1.38, "at 26° from a": 1.71}, "birefringence_at_long_wavelengths": 0.236, "birefringence_at_589_nm": 1.071, "abbe_number": null, "onset_of_direct_absorption_at_1_per_μm_eV": 1.57, "onset_above_band_gap_eV": 0.1, "onset_of_direct_absorption_at_10_per_μm_eV": 1.6, "direct_absorption_at_589_nm_per_μm": 11, "efficiency_of_an_ideal_solar_cell_0.5_μm_thick_by_direct_absorption_percent": 24.0}, "ground_state": {"method": "r²SCAN", "program": "dft", "energy_above_hull_meV_per_atom": 0, "magnetic_order": "ferromagnetic", "kind_of_order_is_decided_in_this_method": false}, "notes_on_the_results": {"notes": ["Every transition is moved up by 1.36 eV, which makes the least direct gap 1.57 eV, as in HSE06. The band gap in HSE06 is 1.47 eV, and without phonons nothing is absorbed between the two.", "The transition across r²SCAN's least direct gap, at a point near k = (0.49, 0.22, −0.99), is weak: its Kane energy 2|p|²/m is 0.02 eV, as a mean over polarisations. No transition at that point up to 3.0 eV higher has a mean Kane energy of 1 eV. But absorption is strong just above that gap, so the transition across the least direct gap doesn't describe the edge.", "The polarisations' onsets lie close together: their spread, from where one reaches 1 per μm to where all do, is 0.02 eV.", "Up to 9 eV, the mean ε₂, smoothed, has peaks of 9.9 at 1.8 eV, 3.0 at 2.9 eV, 6.9 at 5.4 eV and 4.5 at 7.8 eV.", "Light of 589 nm lies above the direct gap, so the index there is the real part of a complex one, which we haven't tested and which can change fast with the wavelength. The mean index rises by 0.1718 from 656 to 486 nm, for an Abbe number of 1.5, which doesn't count, since the crystal absorbs at or near those wavelengths.", "The mean indices, the absorption, its onsets and the efficiency are from n and k averaged over the three principal polarisations, whose permittivities are the eigenvalues of the complex tensor. The electronic permittivity is the mean of those eigenvalues in the static limit, and so needn't be the mean index squared. At 589 nm the three polarisations have indices of 0.64, 1.39 and 1.71, and coefficients 4πk/λ of 17, 8.3 and 8.1 per μm. Where the polarisations differ much, a real film or powder can be far from their mean, depending on its grains' size and orientation. Strong transitions at lower photon energies push at least one polarisation's ε₁ near or below zero there. Local fields and those transitions' lifetimes would move and weaken that resonance, so the values at this wavelength are only rough.", "Sunlight (AM1.5G) offers 30.0 mA/cm² above the band gap of 1.47 eV, of which a film 500 nm thick on a mirror, with no reflection at its front, absorbs 22.3 by direct transitions. With only the radiative loss of a perfect absorber with that gap, a film's efficiency would be 24.0%. That is as uncertain as the absorption near the edge.", "The shift exceeds the gap that it corrects, so the strength of the absorption near the edge is uncertain. Where that absorption is strong, the index is uncertain too, even at long wavelengths. In a magnet one shift for all transitions is crude, and those within an ion's own shell, which colour many such crystals, are missing. r²SCAN misplaces the f levels of La, so the transitions from or to them are unreliable.", "HSE06 can hold up moments and open a false gap in a compound of a 4d or 5d metal that is really a metal, as many ruthenates and molybdates are.", "The remaining notes are on the crystal's structure and ground state.", "The magnetic order is undecided, since the lowest states are too close to rank with confidence.", "The gap depends on the order: in r²SCAN and on the same k-points, another state, with opposed spins and no net moment, has a gap of 0.30 eV.", "Without a U, the gap in r²SCAN of a compound with moments on an open d shell can be several times too narrow.", "The ground state leaves out spin–orbit coupling, which is strong on Rh, and can change or remove the moments, and with them the order and any gap."]}, "run_times": {"this_property": ["HSE06 single point with band energies (20 atoms, 36 k-points, bands at 5 k-points, spin-polarised): 7.4 min on 16 vCPUs (AMD EPYC).", "r²SCAN single point with independent-particle optics, 2 runs (20 atoms, 448 k-points, spin-polarised): 1.8 min (1 k-point for the optics, 82 empty bands) and 33 min (114 empty bands) on 16 vCPUs (AMD EPYC).", "Together these used 11 vCPU-hours."]}}